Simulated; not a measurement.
{"material": "amorphous Ge₂₂In₁₄Te₆₄", "family": "selector and phase-change alloys", "design": {"base": "Te", "second": "Ge", "second_percent": 22, "third": "In", "third_percent": 14, "fourth": null, "fourth_percent": 0}, "nominal_atomic_percent": {"Ge": 22.0, "In": 14.0, "Te": 64.0}, "method": "One cell of this glass, which learned potentials quenched from the melt and DFT then relaxed. One cell's values scatter about the glass's. The melts were cooled under a load, which was chosen to bring six trial glasses near their measured densities. So fast a quench leaves more disorder than a real glass has, and the composition may really crystallise or unmix. VASP then calculated the cells in r²SCAN+rVV10 at one k-point, without spin. A cell counts as relaxed if no force is over 0.15 eV/Å. A learned potential proposes how the ions follow a strain or a field, and directions in which it slides are pinned. That can leave one cell's modulus a fifth too high. The moduli are Voigt's averages, an upper bound. Neighbours are counted within 0.4 Å of the sum of their covalent radii but not across four-membered rings, and their means are over the atoms. The mean bond length averages each kind of bond's median. The formation energy is from the elements' crystals and molecules, whose runs had their own cutoff and k-meshes, with no correction. The electrons' responses are plain r²SCAN's. The spectrum is of independent electrons on a finer mesh, with the empty bands raised by HSE06's shift. Tauc's line is fitted where α is 100,000 to 400,000 per cm. The index is at 1550 nm, from that spectrum alone. The index leaves out the defects' absorption, below the Tauc gap or under 0.25 eV in r²SCAN. A nearly gapless cell's index can be a fifth from the others'.", "check_against_measurements": {"summary": "Against measurements on chalcogenide films and glasses, this method's mean error, and its root-mean-square error in a change, were: density 3% low and 4% (32 cases, and 1 with no value); Young's modulus 14% low and 20% (32 cases); index 7% high and 11% (18 cases); dielectric constant κ 4% high and 24% (8 cases, and 2 with no value); Tauc gap 22% low and 29% (27 cases). Over amorphous materials of all sorts, they were 1% high and 2% for 50 bond lengths, and 1% high and 13% for 53 coordination numbers. Between like materials the Tauc gap did no better than predicting no change. There were too few cases to judge dielectric constant κ. No formation energy or thermal conductivity was compared.", "properties": {"density": {"bar": "met", "least_change_taken_as_resolved": "10%"}, "Young's modulus": {"bar": "missed, with an error in a change of 20%, against a bar of 13% and 44% for predicting no change", "least_change_taken_as_resolved": "22%"}, "refractive index": {"bar": "missed, with an error in a change of 11%, against a bar of 3.5% and 22% for predicting no change", "least_change_taken_as_resolved": "13%"}, "mean bond length": {"bar": "missed, with an error in a change of 2.7% among films, against a bar of 2% and 22% for predicting no change", "least_change_taken_as_resolved": "4%"}, "mean coordination number": {"bar": "missed, with an error in a change of 13% (15% among films), against a bar of 10% and 69% for predicting no change", "least_change_taken_as_resolved": "17%"}}, "failed": {"Tauc gap, between like materials": "an error in a change of 29%, against a bar of 9% and 24% for predicting no change"}}, "atoms_in_the_cell": {"Ge": 22, "In": 14, "Te": 64}, "density_g_per_cm3": 5.663, "youngs_modulus_gpa": 25.335, "mean_coordination": 2.84, "mean_bond_length_angstrom": 2.773, "formation_energy_ev_per_atom": -0.075, "static_dielectric_constant": 27.278, "refractive_index": 4.241, "tauc_gap_ev": 0.689, "bulk_modulus_gpa": 20.507, "shear_modulus_gpa": 9.789, "electronic_dielectric_constant": 14.613, "hse06_gap_between_levels_at_gamma_ev": 0.87, "failures": [], "structure_from_the_learned_potential": {"cubic_cell_side_angstrom": 14.791, "positions_angstrom": {"Ge": [[12.621, 12.877, 1.053], [5.548, 5.079, 1.856], [11.721, 8.07, 3.257], [12.812, 4.007, 11.434], [11.803, 10.081, 4.725], [8.122, 12.573, 11.957], [14.576, 9.648, 9.225], [0.68, 2.649, 6.098], [2.139, 6.563, 7.492], [14.357, 0.041, 10.872], [12.185, 3.702, 8.755], [1.714, 12.006, 11.522], [6.49, 9.611, 10.526], [14.162, 1.552, 2.385], [6.786, 6.281, 8.136], [9.675, 6.748, 10.766], [5.151, 11.665, 2.899], [11.085, 1.26, 0.54], [2.741, 1.13, 0.133], [5.861, 0.219, 12.76], [3.163, 6.544, 13.357], [8.881, 12.156, 1.868]], "In": [[6.172, 10.036, 14.507], [2.282, 13.164, 6.095], [7.884, 0.263, 5.232], [3.248, 1.025, 3.837], [0.67, 6.669, 12.394], [10.964, 6.872, 6.674], [11.857, 2.878, 4.771], [9.839, 1.039, 10.591], [4.949, 4.31, 5.65], [4.639, 8.54, 5.435], [12.131, 9.412, 13.561], [8.276, 12.617, 8.15], [13.698, 6.812, 0.704], [8.151, 3.817, 13.432]], "Te": [[4.813, 2.977, 14.643], [6.676, 0.056, 7.704], [13.989, 12.353, 11.988], [10.941, 7.673, 0.731], [11.445, 8.752, 10.806], [8.329, 10.034, 12.576], [4.349, 7.798, 8.169], [14.036, 6.931, 3.455], [5.65, 2.371, 3.708], [8.732, 4.441, 2.46], [7.384, 2.275, 11.207], [7.342, 6.15, 0.03], [13.69, 0.678, 4.86], [0.063, 12.305, 7.704], [13.14, 14.538, 8.245], [2.263, 5.143, 5.314], [10.236, 13.336, 6.074], [11.082, 11.956, 13.978], [10.127, 13.007, 10.341], [10.961, 14.191, 2.567], [2.493, 13.196, 3.303], [5.689, 3.847, 8.248], [14.293, 14.758, 0.316], [8.25, 14.07, 14.043], [1.671, 2.802, 2.171], [3.418, 1.392, 10.972], [2.207, 9.146, 4.244], [5.927, 11.05, 5.488], [2.326, 13.9, 9.754], [3.221, 9.122, 1.646], [1.381, 5.026, 9.504], [9.683, 5.3, 8.599], [4.097, 11.613, 7.495], [14.729, 2.299, 8.754], [5.878, 13.015, 10.804], [1.353, 1.918, 12.711], [2.241, 9.791, 10.293], [12.262, 3.346, 1.975], [8.492, 2.097, 0.913], [12.154, 1.447, 12.126], [2.861, 1.128, 6.645], [13.854, 11.622, 4.549], [10.643, 5.197, 12.672], [0.42, 8.41, 6.885], [6.216, 6.51, 4.4], [2.319, 12.357, 14.027], [4.99, 12.701, 14.571], [14.356, 4.576, 13.968], [11.71, 9.479, 7.239], [13.042, 4.892, 6.426], [9.083, 2.955, 4.993], [7.267, 9.661, 2.192], [9.546, 7.099, 4.302], [2.968, 6.34, 1.218], [4.446, 4.465, 12.337], [6.911, 13.832, 2.839], [7.025, 6.895, 10.89], [13.827, 6.859, 10.092], [9.408, 11.187, 4.503], [10.577, 1.707, 7.938], [8.065, 9.839, 8.37], [14.007, 10.873, 1.894], [0.09, 8.977, 13.967], [4.256, 8.833, 12.888]]}}, "structure_relaxed_by_dft": {"cubic_cell_side_angstrom": 14.94, "positions_angstrom": {"Ge": [[12.721, 12.967, 1.052], [5.677, 5.081, 1.827], [11.909, 8.15, 3.242], [12.924, 4.189, 11.566], [12.007, 10.16, 4.721], [8.219, 12.701, 12.073], [14.725, 9.788, 9.206], [0.664, 2.729, 6.327], [2.231, 6.612, 7.762], [14.469, 0.069, 11.129], [12.316, 3.782, 8.87], [1.666, 12.033, 11.672], [6.526, 9.748, 10.629], [14.26, 1.538, 2.264], [6.929, 6.473, 8.154], [9.711, 6.772, 10.857], [5.206, 11.758, 3.07], [11.116, 1.158, 0.494], [2.747, 1.201, 0.089], [5.865, 0.083, 12.935], [3.204, 6.64, 13.47], [8.984, 12.147, 2.009]], "In": [[6.19, 10.198, 14.7], [2.296, 13.359, 6.195], [7.912, 0.259, 5.271], [3.139, 1.113, 3.908], [0.776, 6.911, 12.243], [11.104, 6.894, 6.692], [11.993, 2.917, 4.66], [9.946, 1.109, 10.744], [5.061, 4.327, 5.691], [4.733, 8.607, 5.455], [12.254, 9.502, 13.74], [8.358, 12.764, 8.248], [13.906, 6.845, 0.67], [8.186, 3.832, 13.578]], "Te": [[4.907, 3.004, 14.753], [6.787, 0.084, 7.805], [14.071, 12.362, 12.049], [11.094, 7.696, 0.746], [11.389, 8.898, 10.952], [8.368, 10.14, 12.731], [4.473, 7.907, 8.233], [14.193, 6.936, 3.444], [5.633, 2.31, 3.763], [8.818, 4.484, 2.474], [7.468, 2.301, 11.325], [7.483, 6.214, 0.045], [13.884, 0.766, 4.759], [0.012, 12.488, 7.691], [13.358, 0.015, 8.261], [2.303, 5.104, 5.582], [10.263, 13.416, 6.093], [11.132, 12.014, 14.172], [10.237, 13.205, 10.457], [11.052, 14.278, 2.581], [2.513, 13.393, 3.381], [5.94, 3.971, 8.277], [14.453, 14.791, 0.277], [8.296, 14.179, 14.171], [1.588, 2.843, 2.109], [3.497, 1.237, 11.091], [2.298, 9.182, 4.246], [5.988, 11.173, 5.677], [2.207, 13.984, 9.912], [3.207, 9.164, 1.615], [1.574, 5.19, 9.853], [9.785, 5.354, 8.66], [4.012, 11.652, 7.573], [14.869, 2.386, 9.05], [5.968, 13.118, 10.895], [1.441, 2.045, 12.768], [2.181, 9.767, 10.477], [12.356, 3.322, 1.82], [8.572, 2.103, 0.931], [12.25, 1.636, 12.307], [2.88, 1.199, 6.748], [14.047, 11.719, 4.564], [10.684, 5.255, 12.788], [0.52, 8.38, 7.013], [6.297, 6.55, 4.399], [2.3, 12.481, 14.182], [4.969, 12.857, 14.779], [14.633, 4.737, 13.923], [11.978, 9.484, 7.235], [13.138, 4.86, 6.449], [9.195, 2.951, 4.971], [7.245, 9.75, 2.28], [9.683, 7.216, 4.31], [3.13, 6.381, 1.197], [4.453, 4.483, 12.467], [7.027, 13.896, 2.892], [7.084, 6.993, 10.952], [13.606, 7.233, 10.217], [9.507, 11.16, 4.625], [10.748, 1.715, 8.069], [8.223, 9.982, 8.547], [14.134, 10.957, 1.889], [0.073, 9.059, 14.1], [4.319, 8.949, 13.042]]}}, "run_times": ["melt and quench on a learned NEP in LAMMPS, and an anneal on PET-MAD-S 1.6, 6 runs (100 atoms): 1,011 to 1,235 s each on 4 vCPUs (AMD EPYC).", "r²SCAN+rVV10 relaxation in VASP, 6 runs (100 atoms): 503 to 1,126 s each on 16 vCPUs (AMD EPYC).", "r²SCAN response to a field in VASP, with no result: 118 s on 16 vCPUs (AMD EPYC).", "r²SCAN+rVV10 elastic constants in VASP, 6 runs (100 atoms): 908 to 2,248 s each on 16 vCPUs (AMD EPYC, Intel Xeon).", "HSE06 levels in VASP, 4 runs (100 atoms): 185 to 364 s each on 16 vCPUs (AMD EPYC).", "r²SCAN optical spectrum in VASP, 4 runs (100 atoms): 579 to 743 s each on 16 vCPUs (AMD EPYC, Intel Xeon).", "r²SCAN response to a field in VASP, 3 runs (100 atoms): 2,655 to 4,815 s each on 16 vCPUs (AMD EPYC).", "r²SCAN+rVV10 force constants in VASP, 3 runs (100 atoms): 787 to 1,090 s each on 16 vCPUs (AMD EPYC)."]}